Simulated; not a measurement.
{"formula": "Ca2Pt2Ge3", "space_group": "Cmcm", "property": "plasma frequency and Fermi velocity", "method": {"name": "r²SCAN", "program": "The DFT code and BoltzTraP2 26.3.1", "known_error": "In our tests on 28 metals, its plasma frequencies missed the measured ones by 13% in the median and were mostly too high, most of all in the magnets Fe and FeSn, at 1.7 and 2.6 times the measured."}, "notes": ["BoltzTraP2 interpolated the bands from 941 irreducible k-points. The sums over the Fermi surface are at 300 K, without spin–orbit coupling. The plasma frequency is Drude's, unscreened. All electrons are taken to have one mean free path λ, which isn't calculated. Correlations that make electrons heavier are left out."], "values": {"plasma_frequency_eV": 3.09, "rms_fermi_velocity_1e5_m_per_s": 5.11, "resistivity_times_mean_free_path_1e-16_ohm_m2": 27.3, "lowest_plasma_frequency_eV": 2.37, "highest_plasma_frequency_eV": 3.75, "resistivity_times_mean_free_path_along_best_axis_1e-16_ohm_m2": 19.4, "resistivity_times_mean_free_path_along_worst_axis_1e-16_ohm_m2": 42.1}, "structure": {"cell": {"a": 4.267, "b": 17.901, "c": 7.143}, "sites": [["Ca", "4c", 0, 0.0625, 0.25], ["Ca", "4c", 0, 0.8445, 0.25], ["Pt", "8f", 0, 0.3093, 0.5502], ["Ge", "4c", 0, 0.2305, 0.25], ["Ge", "8f", 0, 0.4392, 0.0748]], "relaxed_in": "r²SCAN", "starting_structure": "a calculated one from the Alexandria database"}, "ground_state": {"method": "r²SCAN", "program": "dft", "energy_above_hull_meV_per_atom": 72, "magnetic_order": "none"}, "notes_on_the_results": {"notes": ["The plasma frequency is 3.75 eV along a, 3.01 along c and 2.37 along b, with a root mean square of 3.09. On their own k-mesh, these sums have 0.27 states per eV and atom at the Fermi level.", "The resistivity times λ is 19.4 × 10⁻¹⁶ Ω m² along a, 28.8 along c and 42.1 along b, with a harmonic mean of 27.3."]}, "run_times": {"this_property": ["r²SCAN single point with band energies, 7 runs (14 atoms, 162 k-points): from 9 s (bands at 80 k-points) to 59 s (bands at 320 k-points) on 16 vCPUs, summing to 4.0 min.", "BoltzTraP2, band interpolation and Boltzmann transport, 4 runs (14 atoms, 6 bands): from 3 s (80 irreducible k-points) to 7 s (941 irreducible k-points) on 4 vCPUs (Intel Xeon), summing to 19 s.", "Together these used 65 vCPU-minutes."]}}